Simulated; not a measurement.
{"formula": "NiSi2P3", "space_group": "Imm2", "property": "surface energy and work function", "of": {"face": "(0 1 1)", "terminations": ["Ni, with P at 0.38 Å beneath it as cut", "P, with Si at 0.40 Å beneath it as cut"]}, "method": {"name": "r²SCAN on a slab", "program": "dft", "known_error": "In our r²SCAN tests, work functions were 0.2 eV too low on average and up to 0.7 (37 faces of 16 crystals), and five elements' mean surface energies within 21% of measurement; compounds' are untested."}, "notes": ["The slab has no spin, so any moment that Ni would take up at the face is left out.", "The surface stress is rough: in our test on one face of a metal, it went from 0.8 to 1.9 N/m with the mesh and the thickness.", "The cut breaks 9.3 Ni–P (2.17 Å) and 4.6 Si–P (2.28 Å) bonds per nm², for the two new faces together.", "The slab's two sides differ, so its energy and stress are their means, and any pair of numbers is in the order of the terminations.", "The slab is bare and stoichiometric. A learned potential (PET-OMat) chose its cut and starting positions, from which r²SCAN relaxed it, with its middle held. A reconstruction may have been missed, and no other thickness was tried."], "caution": "Some of these results are doubtful; see the notes after them.", "structure": {"cell": {"a": 3.511, "b": 11.086, "c": 5.284}, "sites": [["Ni", "2a", 0, 0, 0], ["Si", "4d", 0, 0.3352, 0.0098], ["P", "2b", 0, 0.5, 0.2585], ["P", "4d", 0, 0.162, 0.2408]], "relaxed_in": "r²SCAN", "starting_structure": "a calculated one from the Materials Project", "slab": {"atoms": 36, "thickness_A": 14.3, "surface_cell": {"a": 6.39, "b": 7.02, "gamma": 106.0}}}, "values": {"mean_surface_energy_J_per_m2": 1.2, "work_function_eV": [5.14, 4.4], "mean_tensile_surface_stress_averaged_over_directions_N_per_m": -0.9, "outer_atoms_move_out_from_slab_middle_A": [{"Ni": {"least": -0.89, "greatest": -0.37}}, {"P": -0.29}]}, "ground_state": {"method": "r²SCAN", "program": "dft", "energy_above_hull_meV_per_atom": 5, "magnetic_order": "none"}, "notes_on_the_results": {"notes": ["Relaxing forms new Ni–Ni bonds of 2.27 Å, and doubles the face's cell.", "It moves Si atoms by up to 1.6 Å, so the values are of a face that has rearranged, and may no longer end as it was cut."]}, "run_times": {"this_property": ["The learned potential PET-OMat, first guess at the structure, which DFT may not use (6 atoms): 8 s on 4 vCPUs (AMD EPYC).", "The learned potential PET-OMat, screening and relaxations of candidate slabs, 3 runs (at most 112 atoms): from 44 s (1 face) to 4.4 min (14 faces) on 16 vCPUs (AMD EPYC), summing to 7.9 min.", "r²SCAN relaxation in a fixed cell (18 atoms, 77 k-points, cell with vacuum, 6 steps): 58 s on 4 vCPUs (Intel Xeon 6975P-C).", "r²SCAN relaxation in a fixed cell, 2 runs (cell with vacuum): 2.0 min (60 atoms, 24 k-points, 7 steps) and 2.6 min (36 atoms, 36 k-points, 10 steps) on 16 vCPUs.", "r²SCAN single point, 3 runs: from 63 s (18 atoms, 176 k-points, cell with vacuum) to 2.0 min (12 atoms, 1,056 k-points) on 4 vCPUs, summing to 4.3 min.", "r²SCAN single point, 3 runs: from 43 s (12 atoms, 1,008 k-points) to 83 s (36 atoms, 72 k-points, cell with vacuum) on 16 vCPUs, summing to 3.3 min.", "Together these used 4.6 vCPU-hours.", "These runs were for 3 cuts of its faces together."]}}